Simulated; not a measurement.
{"formula": "MgZrMo", "space_group": "P4/nmm", "property": "plasma frequency and Fermi velocity", "method": {"name": "r²SCAN", "program": "The DFT code and BoltzTraP2 26.3.1", "known_error": "In our tests on 28 metals, its plasma frequencies missed the measured ones by 13% in the median and were mostly too high, most of all in the magnets Fe and FeSn, at 1.7 and 2.6 times the measured."}, "notes": ["BoltzTraP2 interpolated the bands from 1080 irreducible k-points. The sums over the Fermi surface are at 300 K, without spin–orbit coupling. The plasma frequency is Drude's, unscreened. All electrons are taken to have one mean free path λ, which isn't calculated. Correlations that make electrons heavier are left out."], "values": {"plasma_frequency_eV": 4.56, "rms_fermi_velocity_1e5_m_per_s": 4.54, "resistivity_times_mean_free_path_1e-16_ohm_m2": 11.8, "lowest_plasma_frequency_eV": 2.7, "highest_plasma_frequency_eV": 5.25, "resistivity_times_mean_free_path_along_best_axis_1e-16_ohm_m2": 8.77, "resistivity_times_mean_free_path_along_worst_axis_1e-16_ohm_m2": 37.8}, "structure": {"origin_choice": 2, "cell": {"a": 3.185, "c": 11.99}, "sites": [["Mg", "2c", 0.25, 0.25, 0.0896], ["Zr", "2c", 0.25, 0.25, 0.7152], ["Mo", "2c", 0.25, 0.25, 0.4403]], "relaxed_in": "r²SCAN", "starting_structure": "a calculated one from the Alexandria database"}, "ground_state": {"method": "r²SCAN", "program": "dft", "energy_above_hull_meV_per_atom": 82, "magnetic_order": "none"}, "notes_on_the_results": {"notes": ["The plasma frequency is 5.25 eV in the ab plane and 2.70 along c, with a root mean square of 4.56. On their own k-mesh, these sums have 0.78 states per eV and atom at the Fermi level.", "The resistivity times λ is 8.77 × 10⁻¹⁶ Ω m² in the ab plane and 37.8 along c, with a harmonic mean of 11.8."]}, "run_times": {"this_property": ["r²SCAN single point with band energies, 2 runs (6 atoms, 392 k-points): 9 s (bands at 72 k-points) and 14 s (bands at 180 k-points) on 4 vCPUs (AMD EPYC).", "r²SCAN single point with band energies, 5 runs (6 atoms, 392 k-points): from 9 s (bands at 408 k-points) to 12 s (bands at 1,080 k-points) on 16 vCPUs (AMD EPYC), summing to 50 s.", "BoltzTraP2, band interpolation and Boltzmann transport, 4 runs (6 atoms, 4 bands): from 4 s (180 irreducible k-points) to 10 s (1,080 irreducible k-points) on 4 vCPUs (Intel Xeon), summing to 24 s.", "Together these used 16 vCPU-minutes."]}}